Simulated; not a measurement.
{"formula": "NaPrTiO4", "space_group": "P4/nmm", "property": "vacancy", "of": {"defect": "Ti vacancy", "charge": 0}, "method": {"name": "r²SCAN supercell, relaxed in a fixed cell", "program": "our DFT code", "known_error": "In 25 pure metals the vacancy's energy was 0.3 eV from the measured one on average and up to 1.1 eV off, and five vacancies other than O's in compounds with a gap were 0.2 to 1.1 eV too low; no alloy or metallic compound was checked, and of magnetic compounds only two oxides, whose O vacancies were 0.3 and 0.9 eV too high."}, "notes": ["It is in a supercell of 112 atoms that repeats every 10.6 Å.", "The 4f electrons of Pr are held in the core, so a vacancy's electrons or holes can't change their number here. If they do in the real crystal, the vacancy takes less energy.", "In the compound the chemical potential of Ti is at most its element's, and wherever it is lower, the vacancy costs less by as much.", "Only the neutral defect was calculated, though in a crystal with a gap a charged one may cost less.", "The remaining notes are on the crystal's structure and ground state.", "Pr is calculated as trivalent, with its 4f electrons held in the core, so their moment and levels are left out. Its PAW file is pslibrary's, regenerated with an added f projector that was set by agreement with VASP.", "Pr's filled 4f level can really lie above the anions' bands, and narrow the gap greatly.", "The gap in r²SCAN is usually too narrow, unless a real 4f level lies inside it."], "caution": "Some of these results are doubtful; see the notes after them.", "structure": {"origin_choice": 2, "cell": {"a": 3.734, "c": 13.087}, "sites": [["Na", "2c", 0.25, 0.25, 0.0826], ["Pr", "2c", 0.25, 0.25, 0.3903], ["Ti", "2c", 0.25, 0.25, 0.7749], ["O", "2c", 0.25, 0.25, 0.5715], ["O", "2c", 0.25, 0.25, 0.9081], ["O", "4f", 0.75, 0.25, 0.262]], "relaxed_in": "r²SCAN", "starting_structure": "a calculated one from the Materials Project"}, "values": {"formation_energy_with_its_atom_put_in_its_element_eV": 13.86, "the_same_with_no_atom_moved_eV": 16.99, "element_as": "ω-Ti (space group P6/mmm, lower in r²SCAN than its usual form)", "change_of_net_moment_without_4f_moments_muB": 2.0}, "ground_state": {"method": "r²SCAN", "program": "our DFT code", "energy_above_hull_meV_per_atom": 0, "magnetic_order_without_4f_moments": "none"}, "notes_on_the_results": {"notes": ["Those differ slightly, which adds to the error of any difference between the runs, and can by itself fail a check.", "Relaxing moves the nearest atoms: 5 O by between 0.67 Å inwards and 0.19 Å outwards. That counts only the distance from the site, and the whole move is up to 1.97 Å. The distances that shorten by 0.4 Å or more, to under 3.6 Å, are 1 O–O from 2.91 to 1.23 Å, 3 Na–O from 4.82 to 3.34 Å and 1 O–O from 3.73 to 3.06 Å.", "The crystal's gap in r²SCAN is 3.03 eV, and the vacancy leaves 2.0 empty states in it, about 0.9 eV above the valence band. Its filled levels lie up to about 0.1 eV above the valence band.", "Many real oxides, nitrides and halides trap a hole on one or two anions beside a cation's vacancy, and a functional without exact exchange tends to spread it. So such a vacancy's empty levels may lie much deeper in the gap, and nothing here shows that it is a shallow acceptor.", "A learned potential (PET-OMat) gave DFT its first guess. It also pushed the atoms around this vacancy to look for other minima, and the lowest that it reached in that way led DFT to the form that counts. Such a search can miss a still lower one. Seven further starting structures for DFT had a new bond or two between the vacancy's anions, or one anion moved into the empty site. Those gave no clearly lower form. Also relaxed: the same site from a starting structure with an anion in the empty site, 0.06 eV higher (its largest move is O's 1.73 Å, its shortest new contact is O–O at 1.44 Å and its highest filled level lies about 0.4 eV above the valence band); the same site from a starting structure with an anion in the empty site, 0.46 eV higher (its largest move is O's 1.66 Å, its shortest new contact is O–O at 1.42 Å and its highest filled level lies about 0.8 eV above the valence band); the same site from a starting structure with bonded anions, 1.45 eV higher (its largest move is O's 0.72 Å and its shortest new contact is O–O at 1.34 Å); the same site from a starting structure with bonded anions, 1.58 eV higher; the same site from the undistorted crystal, 2.42 eV higher; the same site from a starting structure with bonded anions, 3.96 eV higher; the same site from a starting structure with bonded anions, 4.39 eV higher."]}, "run_times": {"this_property": ["The learned potential PET-OMat, relaxations of a supercell with a vacancy (111 atoms, 1 defect position): 3.7 min on 16 vCPUs (AMD EPYC).", "Our DFT code, r²SCAN relaxation in a fixed cell, 19 runs (4 k-points): from 43 s (111 atoms, 9 steps) to 2.9 min (111 atoms, spin-polarised, 14 steps) on 16 vCPUs (Intel Xeon), summing to 32 min.", "Our DFT code, r²SCAN single point, 19 runs (111 atoms): from 36 s (4 k-points, spin-polarised) to 5.0 min (18 k-points, spin-polarised) on 16 vCPUs (Intel Xeon), summing to 27 min.", "Our DFT code, r²SCAN single point, 2 runs (14 atoms): 6 s (32 k-points) and 11 s (144 k-points) on 4 vCPUs (Intel Xeon).", "Our DFT code, r²SCAN single point, 3 runs (111 atoms, 4 k-points, spin-polarised): 2.6 to 3.1 min each on 16 vCPUs (Intel Xeon), summing to 8.3 min.", "Together these used 19 vCPU-hours.", "Its runs, timed or not, include those on the perfect crystal, but not any shared ones behind its element's energy."]}}